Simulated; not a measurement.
{"formula": "Co3NiRh4", "space_group": "I4/mmm", "property": "relaxed structure and formation energy", "method": {"name": "r²SCAN", "program": "dft", "known_error": "On magnetic metals in our tests, it missed measured formation enthalpies by 0.08 eV per atom and volumes by 2% on average. Its competing phases and elements may have used any of our builds. Put on one zero, their energies agreed within 0.13 meV per atom in nine of ten, but about one magnetic run in fifty ended in another state."}, "notes": ["A learned potential took the relaxation's first steps, and DFT finished it. No distortion of lower symmetry was looked for, except any that an order of spins or orbitals brings, so the crystal may be unstable against one.", "The hull is built from a list of measured and predicted phases of these elements, in the same method. Most of those were relaxed by a learned potential and then loosely by DFT, which in a few left the potential's cell as it was.", "In our tests the cohesive energies of 22 transition metals missed by 0.4 eV per atom on average, and a compound carries its elements' errors in proportion.", "The states at the Fermi level are averaged over about 0.1 eV.", "A label such as Co1 counts that element's sites, in the structure's order.", "The formation energy is relative to ferromagnetic fcc Co (lower in r²SCAN than its usual form), ferromagnetic fcc Ni and fcc Rh.", "Our list of phases has no other structure of this formula, so none was compared.", "r²SCAN puts the magnetic metals Cr, Fe and Co too low in energy beside many of their compounds, so one that has been made can seem unstable, most of all where that element is among its competing phases. In our tests, the formation energies of CoSb, Co₂P, Zr₂Co, HfCo₂, FeGe, FeSi and Cr₃Si lay about 0.1 to 0.2 eV per atom above measured ones, but those of Pt's alloys with Cr or Fe (CrPt₃, FePt, FePt₃ and Fe₃Pt) lay about as far below.", "The calculation leaves out spin–orbit coupling, which is strong on Rh, and can change or remove the moments, and with them the order and any gap.", "r²SCAN can give a metal moments that are too large, or that the real one lacks, and can choose the wrong order."], "values": {"formation_energy_eV_per_atom": 0.015, "energy_above_hull_meV_per_atom": 36, "cohesive_energy_eV_per_atom": 5.06, "band_gap_eV": 0.0, "states_at_fermi_level_per_eV_per_atom": 0.86, "unenhanced_sommerfeld_coefficient_mJ_per_K2_per_mol_of_atoms": 2.03, "density_g_per_cm3": 10.61, "volume_Å3_per_atom": 12.66, "magnetic_order": "ferromagnetic", "kind_of_order_is_decided_in_this_method": true, "net_moment_μB_per_formula_unit": 11.08, "dimensions_of_bonding": 3, "is_polar": false, "nearest_neighbours_Å": {"Co–Rh": 2.58, "Ni–Rh": 2.58}, "neighbours": {"Co1": "8 Rh at 2.58 Å and 4 Ni at 2.69 Å [cuboctahedron]", "Co2": "8 Rh at 2.59 Å and 4 Co at 2.69 Å [cuboctahedron]", "Ni": "8 Rh at 2.58 Å and 4 Co at 2.69 Å [cuboctahedron]", "Rh": "6 Co (2 at 2.58 and 4 at 2.59 Å), 2 Ni at 2.58 Å and 4 Rh at 2.69 Å [cuboctahedron]"}, "shortest_distances_of_other_pairs_Å": {"Ni–Ni": 3.8}, "lowest_mixture_of_other_formulas": [{"formula": "Co7Rh6", "space_group": "R-3m", "share_of_atoms": 0.696, "formation_energy_eV_per_atom": -0.029, "structure_is_from": "our own calculations"}, {"formula": "Ni4Rh", "space_group": "I4/m", "share_of_atoms": 0.156, "formation_energy_eV_per_atom": -0.002, "structure_is_from": "Alexandria"}, {"formula": "Rh", "share_of_atoms": 0.147}], "energy_above_that_mixture_meV_per_atom": 36}, "structure": {"cell": {"a": 3.8, "c": 14.034}, "sites": [["Co", "2a", 0, 0, 0], ["Co", "4e", 0, 0, 0.2503], ["Ni", "2b", 0, 0, 0.5], ["Rh", "8g", 0, 0.5, 0.1244]], "relaxed_in": "r²SCAN", "before_relaxation": {"source": "a calculated one from the Alexandria database", "space_group": "I4/mmm", "cell": {"a": 3.758, "c": 14.497}, "sites": [["Co", "2a", 0, 0, 0], ["Co", "4e", 0, 0, 0.2511], ["Ni", "2b", 0, 0, 0.5], ["Rh", "8g", 0, 0.5, 0.1252]]}}, "run_times": {"relaxation_and_ground_state": ["The learned potential PET-OMat, first guess at the structure, which DFT may not use (8 atoms): 9 s on 4 vCPUs (AMD EPYC).", "r²SCAN single point, 21 runs: from 11 s (8 atoms, 400 k-points, light settings) to 46 s (8 atoms, 972 k-points, spin-polarised) on 4 vCPUs (Intel Xeon), summing to 9.5 min.", "r²SCAN single point, 16 runs (16 atoms, 200 k-points, spin-polarised, light settings): 11 to 27 s each on 16 vCPUs, summing to 4.2 min.", "r²SCAN relaxation, 4 runs (spin-polarised): from 8 s (8 atoms, 400 k-points, 6 steps) to 19 s (16 atoms, 196 k-points, 6 steps) on 16 vCPUs, summing to 54 s.", "r²SCAN single point with band energies (8 atoms, 972 k-points, bands at 184 k-points, spin-polarised): 29 s on 16 vCPUs (Intel Xeon).", "Together these used 2.1 vCPU-hours."]}}